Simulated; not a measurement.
{"formula": "RbSn2(PO4)3", "space_group": "R-3", "property": "refractive index and optical absorption", "method": {"name": "r²SCAN by independent particles, moved to HSE06's gap, without excitons, local fields, phonons or spin–orbit coupling", "program": "dft", "known_error": "In our tests on 54 crystals with direct gaps over 1.2 eV, it missed the refractive index measured below the gap by 3% on average, while Abbe numbers were about a quarter too high, and absorption near the edge was often only half the measured."}, "notes": ["The remaining notes are on the crystal's structure and ground state.", "The gap in r²SCAN is typically 20 to 30% too narrow, by our tests."], "values": {"refractive_index_at_long_wavelengths": 1.64, "electronic_permittivity": 2.68, "refractive_index_at_589_nm": 1.65, "refractive_index_at_589_nm_by_polarisation": {"across c": 1.65, "along c": 1.66}, "birefringence_at_long_wavelengths": 0.017, "birefringence_at_589_nm": 0.017, "abbe_number": 67, "onset_of_direct_absorption_at_1_per_μm_eV": 6.43, "onset_above_band_gap_eV": 0.72, "onset_of_direct_absorption_at_10_per_μm_eV": 6.92, "direct_absorption_at_589_nm_per_μm": 0, "efficiency_of_an_ideal_solar_cell_0.5_μm_thick_by_direct_absorption_percent": 0.0}, "structure": {"cell": {"a": 8.332, "c": 24.115}, "sites": [["Rb", "3a", 0, 0, 0], ["Rb", "3b", 0, 0, 0.5], ["Sn", "6c", 0, 0, 0.1493], ["Sn", "6c", 0, 0, 0.3443], ["P", "18f", 0.0017, 0.2894, 0.2505], ["O", "18f", 0.0299, 0.8265, 0.0955], ["O", "18f", 0.0392, 0.2174, 0.1965], ["O", "18f", 0.0743, 0.8557, 0.3964], ["O", "18f", 0.0896, 0.8593, 0.7042]], "relaxed_in": "r²SCAN", "starting_structure": "a measured one from the Crystallography Open Database"}, "ground_state": {"method": "r²SCAN", "program": "dft", "energy_above_hull_meV_per_atom": 0, "magnetic_order": "none"}, "notes_on_the_results": {"notes": ["Every transition is moved up by 1.17 eV, which makes the least direct gap 5.71 eV, as in HSE06. That is also its band gap, to within 0.02 eV.", "The transition across r²SCAN's least direct gap, at Γ, is forbidden or nearly so: its Kane energy 2|p|²/m is under 0.01 eV. The first transition at that point whose mean Kane energy is 1 eV or more lies 1.40 eV higher.", "Direct absorption that is under 1 per μm, but can still matter in a thick piece, begins at the least direct gap of 5.71 eV.", "The polarisations' onsets lie close together: their spread, from where one reaches 1 per μm to where all do, is 0.02 eV.", "Up to 13 eV, the mean ε₂, smoothed by 0.1 eV, has peaks of 1.5 at 7.4 eV and 3.5 at 11.5 eV.", "The onsets share the error of HSE06's gap. In our tests on crystals other than halides to which it gave 4 to 6 eV, HSE06 missed 14 measured band gaps by 0.4 eV on average, nearly always too narrow, and 28 edges of absorption by as much, either way."]}, "run_times": {"this_property": ["HSE06 single point with band energies (36 atoms, 16 k-points, bands at 2 k-points): 42 s on 16 vCPUs (AMD EPYC).", "r²SCAN single point with independent-particle optics, 2 runs (36 atoms, 50 k-points): 16 s (1 k-point for the optics, 67 empty bands) and 3.6 min (105 empty bands, k·p interpolation between the k-points) on 16 vCPUs (AMD EPYC).", "Together these used 73 vCPU-minutes."]}}